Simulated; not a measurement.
{"formula": "MgCu2In", "space_group": "P6_3/mmc", "property": "orbital make-up of the electronic states", "method": {"name": "r²SCAN, with Löwdin's projections of the states", "program": "our DFT code", "known_error": "In our tests on 61 crystals, our DFT code and VASP agreed within 0.05 eV on a centre and 1 point on a share nine times in ten, but another choice of orbitals often changes a share by 10 to 60% of itself, and typically moves a centre by 0.1 eV, or by 0.3 for an early metal's d and 0.7 for a metal's p."}, "notes": ["Our DFT code projects the states on free atoms' orbitals, made orthogonal by Löwdin's method, and our own script averages over energy, so counts and shares are approximate.", "A shell's centre is the mean energy of the middle 80% of its filled states, over all its element's atoms, and its marks are the means around their 10% and 90% points. Its count includes its share of the bonds, so a formally empty shell has one too.", "Energies are from the Fermi level, and states are counted down to −12 eV, or −17 for In 5s and In 5p. A shell may have gaps between its marks, so its centre is a mean and needn't be a level. Weight in a distant band can pull a mark far out, and the centre too.", "Densities of states are of both spins, and are converged to about 5%, except beside narrow peaks and in dips. Those at the Fermi level are averaged over about 0.1 eV, so beside a steep edge they take in its tail.", "The rest of the states lies in shells that aren't named, such as most elements' outer s, or in no orbital, as between the atoms. Most metals' empty p shells aren't projected on, so their neighbours' counts and shares take in part of that weight.", "These states are calculated without spin–orbit coupling, which would split In 5p."], "caution": "The crystal's structure or ground state is in some doubt; see the notes after the results.", "structure": {"cell": {"a": 4.372, "c": 7.965}, "sites": [["Mg", "2c", "1/3", "2/3", 0.25], ["Cu", "4f", "1/3", "2/3", 0.5924], ["In", "2a", 0, 0, 0]], "relaxed_in": "r²SCAN", "starting_structure": "a calculated one from the Alexandria database"}, "values": {"filled_shells": {"Cu 3d": {"electrons_per_atom": 9.8, "centre_eV": -3.22, "lower_mark_eV": -4.0, "upper_mark_eV": -2.4}, "In 5s": {"electrons_per_atom": 1.5, "centre_eV": -5.86, "lower_mark_eV": -8.4, "upper_mark_eV": -1.4}, "In 5p": {"electrons_per_atom": 2.9, "centre_eV": -3.09, "lower_mark_eV": -6.3, "upper_mark_eV": -0.5}}, "states_at_the_fermi_level_per_eV_per_atom": 0.27, "mean_states_per_eV_per_atom_in_ranges_from_the_fermi_level": {"−1.5 to 0 eV": 0.37, "−0.3 to 0 eV": 0.3, "0 to 0.3 eV": 0.24, "0 to 1.5 eV": 0.21}, "shares_at_the_fermi_level_percent": {"In 5p": 47, "Cu 3d": 13, "In 5s": 6, "the rest": 34}, "states_at_the_fermi_level_per_eV_per_atom_of_its_element": {"Cu 3d": 0.071, "In 5s": 0.06, "In 5p": 0.5}}, "ground_state": {"method": "r²SCAN", "program": "our DFT code", "energy_above_hull_meV_per_atom": 21, "magnetic_order": "none"}, "notes_on_the_results": {"notes": ["Within 1.5 eV of the Fermi level the density of states, per eV and atom and averaged over about 0.1 eV, is highest (0.43) at the lower end of that range. Within 1.5 eV of the Fermi level it is lowest (0.17) at +0.95 eV.", "The remaining notes are on the crystal's structure and ground state.", "Learned potentials relaxed some other structures of this formula and put them higher, and DFT didn't calculate them, so one may still be lower."]}, "run_times": {"this_property": ["Our DFT code, r²SCAN single point with density of states (8 atoms, 405 k-points, 2,601-point k-mesh for the density of states): 38 s on 4 vCPUs (AMD EPYC)."]}}